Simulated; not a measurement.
{"film": "amorphous In–W oxide (In:W = 14:1)", "defect": "one added H", "series": "Added H atoms in amorphous In–W oxide (In:W = 14:1), from site to site", "method": "Plane-wave PAW DFT in our DFT code, at the one k-point (¼, ¼, ¼) and at the film's own fixed lattice. r²SCAN found the structures, with the middle of a smooth cutoff at 330 eV in the searches and then at 540 eV. HSE06, DD-PBE0 and HISS are single points at those structures, at 510 eV. DD-PBE0 has 1/ε∞ = 0.24 of exact exchange, by the film's calculated ε∞, and HISS is a double range-separated hybrid. An even number of electrons was relaxed without spin, and then tested for a lower magnetic state in r²SCAN, but in the hybrids' single points only at saddles with a narrow gap, and where W has about a fifth or more of r²SCAN's highest filled level. \"HSE06, relaxed\" is no single point, but has each structure converged again in HSE06. At each charge DFT relaxed starting structures about the site, and for a full shell that stayed there a learned potential proposed more. The lowest form at the site was taken, which needn't be the lowest in the cell. Where hops were searched, it then settled, step by step, into any lower minimum that it reaches with its electrons kept, either over less than 0.2 eV or, if that minimum is no hop away, by a way no higher than its lowest hop. Values are for the settled form unless they say otherwise. No search was made for single electrons on one or two W ions, which r²SCAN may not hold. H was searched throughout one sphere, of radius 3.5 Å about an O, so its forms lie at different places. At +1 it's a hydroxyl. At −1 it was searched as H⁻ on metal, and separately as a hydroxyl beside two electrons that metals trap within 4.2 Å of the H, and a level takes the lower of those in each method unless it says otherwise. That second search mostly began by drawing two metals together as the O between them made way, or by making room for a lone pair on any Sn, Sb or Ge. It had no learned potential, hops or settling, so how fast its form arises is unknown, and charge 0 wasn't started from it. A formation energy has the Fermi level at the conduction edge, counts O from ½O₂ and H from ½H₂ at rest, and has Kumagai and Oba's correction for a charge's images. A level (q/q′) is the Fermi level at which those charges tie. Levels are counted from the same method's conduction edge in the perfect cell, with its atoms at rest, so a negative one is in the gap and a positive one in the band. That edge is at Γ, from a 2×2×2 mesh. Electrons that spread over more than a quarter of the atoms are the band's, and give no value. Atoms' shares and charges, lengths and harmonic wavenumbers are r²SCAN's. A free energy adds the ideal gas and three modes for each atom that comes or goes, and no other change in the film's vibrations or edges. To see whether the glass itself had relaxed, each full shell's form was undone, with any missing O put back in the best of up to 25 holes. A form one hop away wasn't, and may include such a gain. It's the end of one of the lowest few hops, and others may end lower. A metal counts as bonded to O and to H within 2.65 and 2.45 Å for In and 2.55 and 2.25 Å for W. A bond to O is broken or made if it passes that by 0.15 Å on both sides. Coordinates are in Å from the O, the vacant site, the H or the middle of two H.", "film's_making": "The film is modelled by 6 cubic and periodic cells of 156 atoms, with no surface and no hydrogen of their own. They're fully oxidised (In at +3, W at +6), so no cation dopes them, and they have no carriers. A learned potential cooled each from a melt, at 30 K/ps from 1,900 to 700 K, at no pressure. Its cations began mixed at random, and cells so small can't show whether they would separate. 1 more of this film's cells was dropped for beginning to crystallise. r²SCAN relaxed the cells to zero pressure, though a cube keeps a shear stress, mostly of 1 to 2 GPa, and aged them: it put a vacancy (neutral, and +2) or a proton at each O, or a hydride beside each metal atom, relaxed, undid that and relaxed again, and kept forms that were over 0.04 eV lower with no O–O or metal–metal bond. A wider search can still find lower ones. A sputtered or ALD film isn't made so, and its structure may differ.", "known_errors": "A random sample of defects was repeated, across some tens of amorphous oxides of In or Sn with various other cations. At the same structures, 34 r²SCAN levels differed in VASP by 0.03 eV, and 70 formation energies by 0.05 (root mean squares; 2 and 4% of the gap). From each method's conduction edge, 136 levels lay on average 0.53 eV higher in r²SCAN than in the RPA with G₀W₀'s edge, and 0.38 higher in HSE06 (20 and 14% of G₀W₀'s gap). DD-PBE0's and HISS's differed from the RPA's by 2 and 4% of it (root mean squares), though their gaps are 19 and 23% wider. None of those was a one-electron level, or that of a hydroxyl's own search. At 16 sites in ten oxides with other cations than In, Ga and Zn, about 50% more starts were added to r²SCAN's search for a hydroxyl at −1. Fourteen kept their energy within 0.05 eV. One came out 0.09 eV higher, and one 0.74 lower, which lowers its level by about a third of r²SCAN's gap. The following tests are of the same methods in amorphous In–Ga–Zn oxides. At 34 sites r²SCAN's search was repeated with twice the effort and another seed. Of their 60 forms, 49 kept their energy within 0.05 eV. Seven came out lower, by up to 0.4 eV (about 30% of r²SCAN's gap), and four higher, by up to 0.75. Forms in five compositions were relaxed again in cells eight times as large, in r²SCAN at the lower cutoff and with no new search. Some bare vacancies then gave their electrons to the band, and fell by 0.4 to 1.5 eV (30% of r²SCAN's gap or more), so the small cell can hold forms that a film wouldn't. They were all three neutral ones whose filled level lay within 0.3 eV of the conduction edge, three of 13 from there to 0.7, and seven of nine at +1 within 0.6, but none of 13 deeper forms. With electrons kept at the defect, 39 levels moved by 0.05 eV (root mean square; 4% of that gap), and 81 formation energies by 0.06, but 20 others, in which more than five atoms move over 0.5 Å, by 0.18 (15%). Those tests were made before the hydroxyl was searched at −1. With about twice the starts its energy stayed within 0.05 eV at 17 of 24 sites, fell at six, by up to 0.3 eV (about 25% of r²SCAN's gap), and rose at one, by 0.4. A site then also starts from the whole cell's other minima, which lowered about one in eight, by a median of 0.3 eV and up to 1.2. Others may be missed by as much. In cells eight times as large, 20 forms with two electrons trapped beside one H were relaxed again too. Five of the nine whose filled level lay over r²SCAN's conduction edge or within 0.3 eV of it gave them to the band, but none of 11 deeper ones. With their electrons kept, their levels moved by 0.05 eV (root mean square; 3% of r²SCAN's gap). With the hydroxyl, 13 r²SCAN levels differed in VASP by 0.02 eV (2% of the gap), and 11 lay on average 0.57 eV over the RPA's, HSE06's 0.36 over, DD-PBE0's 0.04 under and HISS's 0.06 over (19, 12, 1 and 2% of G₀W₀'s gap). The correction for images puts its whole charge at the H, which by a model of two point charges lowers its level by about 0.02 eV.", "lab_check": "Nothing that this method gives for defects in this film has been checked against measurements. Against six measured amorphous oxides with Sn or Mg, HSE06's gaps were on average 31% too narrow, and HISS's and DD-PBE0's 12 and 15% off (root mean squares). What follows is of the same method in oxides of In, Ga and Zn alone. We found no measured thermodynamic level or formation energy of this defect in an amorphous film, so those and their trends with composition are unchecked. r²SCAN and HSE06 make H a shallow donor in crystalline ZnO, In₂O₃ and β-Ga₂O₃, as H or muonium is observed to be, while DD-PBE0 and HISS put its (+1/−1) level 0.3 eV under β-Ga₂O₃'s conduction edge. In dense amorphous InGaZnO₄ each method makes the lowest H⁺ stabler than the lowest H⁻ up to the conduction edge, in all eight cells, and in HSE06 no neutral atom was stable at any of 58 sites, as measured carriers and muons imply. A hydroxyl beside two trapped electrons, which was searched after that check, is stabler than the cell's lowest H⁺ at the edge in one of them in DD-PBE0 and HISS, and in none in r²SCAN or HSE06. With no bar set, H⁻'s filled level there (at the 50 or so sites where it stood out from the valence band) was on average 27% shallower in HSE06 than a measured state that grows with H but may be OH's, and 3 to 6% deeper in HISS and DD-PBE0. Five of hydrogen's harmonic wavenumbers in crystalline ZnO and In₂O₃ were 5.3% from measured ones in r²SCAN (root mean square, with the stretches' anharmonicity taken out), which just misses our bar of 5%. HSE06's gap of amorphous InGaZnO₄ is 21% under measured ones, and DD-PBE0's and HISS's are 8 to 9% over.", "cell": {"atoms": "In56 W4 O96", "side_Å": 12.72, "film's_density_g/cm³": 7.04}, "site": "cell 1, site 107, an O that was chosen at random, apart from its cell's others", "cell's_gap_eV": {"r²SCAN": 1.28, "HSE06": 2.22, "DD-PBE0": 2.82, "HISS": 3.15, "HSE06, relaxed": 2.28}, "calculated_static_permittivity_in_the_correction": 18.3, "charges": [{"charge": "+1", "starting_structures": "60, of which 13 went to another place or bonding", "hydrogen_is": "a hydroxyl", "hydrogen": [{"nearest_O_Å": 0.965, "next_O_Å": 2.35, "between_those_O_Å": 2.7, "nearest_O's_metals": "W at 2.08 Å (6 O), In at 2.21 Å (5 O)", "Bader_charge_e": 0.59}], "from_the_chosen_site_Å": 3.17, "film's_change": {"furthest_move": "O by 0.16 Å"}, "atoms_within_3.5_Å_xyz": "H 0.00 0.00 0.00; O 0.95 -0.12 -0.07; O -0.12 1.52 1.78; O -0.23 -2.06 -1.43; In 1.89 1.41 1.22; W 1.67 -1.93 -0.81; O -2.80 -1.13 0.60; O -0.85 1.07 -2.78; O -1.11 -1.40 2.63; O 0.59 -3.04 0.82; In -0.53 -1.01 -3.14; O 2.99 -1.48 0.30; In -1.67 2.75 1.02; O 1.66 -1.27 2.69", "H's_wavenumbers_cm⁻¹": [3767, 946, 549], "formation_energy_eV": {"r²SCAN": -1.52, "HSE06": -1.44, "DD-PBE0": -1.17, "HISS": -1.15, "HSE06, relaxed": -1.42}, "of_which_the_images'_correction_in_r²SCAN_eV": 0.09, "to_add_for_a_free_energy_eV": {"for its H, against 0.05 bar of H₂": {"100 °C": 0.44, "250 °C": 0.56}}}, {"charge": "0", "searched_without": "any start from the hydroxyl beside trapped electrons, which with one electron may be a form too, and the lowest", "starting_structures": "2, of which 1 trapped their charge elsewhere in the film and 1 gave electrons to the conduction band", "no_form": "r²SCAN found none here, and the hybrids weren't tried."}, {"charge": "−1", "searched_as": "H⁻ on metal", "starting_structures": "45, of which 6 went to another place or bonding and 16 gave electrons to the conduction band", "hydrogen_is": "H on metal", "hydrogen": [{"nearest_O_Å": 2.456, "its_metals": "In at 1.89 Å (5 O), In at 2.17 Å (5 O)", "Bader_charge_e": -0.48}], "from_the_chosen_site_Å": 2.46, "film's_change": {"furthest_move": "O by 1.54 Å", "move_over_0.5_Å": "1 O", "bonds_broken": "1 In–O", "bonds_made": "2 In–O"}, "atoms_within_3.5_Å_xyz": "H 0.00 0.00 0.00; In 1.19 1.46 -0.12; In 1.31 -1.73 -0.03; W -2.07 1.23 0.28; O -1.68 0.25 1.77; O -2.03 0.64 -1.45; O 1.15 -1.27 2.00; O 2.39 -0.01 -1.12; O -0.89 2.55 0.32; O 0.60 2.05 -2.00; In 0.31 0.35 3.00; O -1.82 -2.29 -0.95; O 1.32 1.98 1.96; O -0.24 -0.07 -3.20; O 1.40 -2.48 -1.97", "H's_wavenumbers_cm⁻¹": [1301, 851, 760], "highest_filled_Kohn–Sham_level_with_over_8%_on_H,_where_near_or_over_the_valence_edge_eV": {"r²SCAN": -1.26, "HSE06": -2.05, "DD-PBE0": -2.65, "HISS": -2.89, "HSE06, relaxed": -2.06}, "formation_energy_eV": {"r²SCAN": 1.39, "HSE06": 1.32, "DD-PBE0": 1.04, "HISS": 0.97, "HSE06, relaxed": 1.29}, "of_which_the_images'_correction_in_r²SCAN_eV": 0.06, "to_add_for_a_free_energy_eV": {"for its H, against 0.05 bar of H₂": {"100 °C": 0.3, "250 °C": 0.42}}}, {"charge": "−1", "searched_as": "a hydroxyl beside two trapped electrons", "starting_structures": "88, of which 64 gave electrons to the conduction band, 6 trapped their charge elsewhere in the film and 7 went to another place or bonding", "hydrogen_is": "a hydroxyl", "hydrogen": [{"nearest_O_Å": 0.976, "next_O_Å": 1.98, "between_those_O_Å": 2.92, "nearest_O's_metals": "In at 2.09 Å (6 O), In at 2.24 Å (5 O)", "Bader_charge_e": 0.62}], "trapped_electrons": {"of_the_highest_filled_level": "In with 5 O has 17% (and gains 0.54 e), In with 5 O has 16% (and gains 0.42 e)", "closest_of_those_metals": "In–In at 2.80 Å, against 3.36 in the perfect film"}, "from_the_chosen_site_Å": 3.19, "film's_change": {"furthest_move": "O by 1.36 Å", "move_over_0.5_Å": "2 O", "bonds_broken": "4 In–O", "bonds_made": "1 In–O"}, "atoms_within_3.5_Å_xyz": "H 0.00 0.00 0.00; O -0.94 -0.20 -0.19; O 1.97 0.16 -0.19; O -0.13 -0.89 2.50; In -1.38 -1.99 -1.16; O 0.89 -1.91 -1.68; O 0.94 1.93 1.83; In -2.91 0.52 0.58; O 1.54 -2.58 0.73; O 0.13 1.46 -2.79; W 2.70 -1.43 -0.81; In 0.45 -0.63 -3.18; O -2.42 2.09 -0.75; O -1.67 -0.49 -2.82; In -0.65 3.10 1.06; O -1.72 1.73 2.32; W 1.27 -1.99 2.52", "H's_wavenumbers_cm⁻¹": [3518, 890, 475], "trapped_electrons'_Kohn–Sham_level_eV": {"r²SCAN": 0.03, "HSE06": -0.38, "DD-PBE0": -0.96, "HISS": -0.79, "HSE06, relaxed": -0.66}, "formation_energy_eV": {"r²SCAN": 0.72, "HSE06": 0.61, "DD-PBE0": 0.33, "HISS": 0.48, "HSE06, relaxed": 0.54}, "of_which_the_images'_correction_in_r²SCAN_eV": 0.05, "to_add_for_a_free_energy_eV": {"for its H, against 0.05 bar of H₂": {"100 °C": 0.42}}, "relaxed_at_+1,_in_r²SCAN_at_the_lower_cutoff": {"over_the_form_given_at_+1_eV": 0.6, "film's_furthest_atom_from_its_first_place_Å": 0.19}}], "level_(+1/−1)_from_the_conduction_edge_eV": {"r²SCAN": 1.12, "HSE06": 1.03, "DD-PBE0": 0.75, "HISS": 0.82, "HSE06, relaxed": 0.98}, "that_level_with_each_form_at_−1_eV": {"searched as H⁻ on metal": {"r²SCAN": 1.46, "HSE06": 1.38, "DD-PBE0": 1.1, "HISS": 1.06, "HSE06, relaxed": 1.35}, "searched as a hydroxyl beside two trapped electrons": {"r²SCAN": 1.12, "HSE06": 1.03, "DD-PBE0": 0.75, "HISS": 0.82, "HSE06, relaxed": 0.98}}, "stable_charge_at_the_conduction_edge,_before_any_hop": {"r²SCAN": "+1", "HSE06": "+1", "DD-PBE0": "+1", "HISS": "+1", "HSE06, relaxed": "+1"}, "those_methods_agree_on_it": true, "repeats": [{"method": "Exact exchange with RPA correlation in our DFT code, on r²SCAN's orbitals, with a screening cutoff of 200 eV and at the same k-point and structures. The program warns of so coarse a mesh, but in one InGaZnO₄ cell a 2×2×2 one moved a level and two barriers by under 0.01 eV (about 1% of a barrier). The gap and the edge are G₀W₀'s, on r²SCAN, with a 2×2×2 mesh and a screening cutoff of 100 eV, and the images' correction is r²SCAN's.", "cell's_gap_eV": 2.37, "level_(+1/−1)_with_the_first_form_at_−1,_from_the_conduction_edge_eV": 1.0}], "notes": ["In the first form at −1, the film doesn't go back once the defect is undone, but in r²SCAN stays 0.55 eV over where it began.", "In the second form at −1, in r²SCAN, the highest filled level lies over the conduction edge or within 0.3 eV of it, so in a larger cell the band may take its electrons."], "note_on_the_runs": "A run of rough relaxations has up to four, with the time of all and the steps of the longest.", "run_times": ["rough r²SCAN relaxations of a search, in our DFT code, 58 runs (156 to 157 atoms): 66 to 1,711 s each on 4 vCPUs (AMD EPYC, AMD EPYC 9755, Intel Xeon).", "relaxations with a learned potential, and not DFT, 2 runs (157 atoms): 3 to 8 s each on one shared H100.", "r²SCAN relaxation and single point, in our DFT code, 5 runs (156 to 157 atoms): 257 to 848 s each on 8 vCPUs (AMD EPYC, AMD EPYC 9755, Intel Xeon).", "single points in HSE06, DD-PBE0, HISS, with the search for lower states, in our DFT code, 3 runs (156 to 157 atoms): 1,509 to 1,553 s each on 16 vCPUs (AMD EPYC 9755).", "HSE06 relaxation and single point, in our DFT code, 2 runs (157 atoms): 31 to 34 s each on one H100.", "r²SCAN force constants by finite differences, in our DFT code, 3 runs (157 atoms): 202 to 687 s each on 8 vCPUs (AMD EPYC, AMD EPYC 9755).", "HSE06 relaxation and single point, in our DFT code, 2 runs (156 to 157 atoms): 890 to 1,069 s each on 16 vCPUs (AMD EPYC 9755).", "the molecule H₂ in each method, in our DFT code (2 atoms): 312 s on 8 vCPUs (Intel Xeon).", "single points in HSE06, DD-PBE0, HISS, with the search for lower states, in our DFT code (157 atoms): 47 s on one H100.", "single point with r²SCAN, then GW, in our DFT code (156 atoms): 58 s on one H100.", "single point with r²SCAN, then the RPA, in our DFT code, 2 runs (157 atoms): 87 to 90 s each on one H100.", "single points in r²SCAN, HSE06, DD-PBE0, HISS, with the search for lower states, in our DFT code (156 atoms): 4,052 s on 32 vCPUs (Intel Xeon).", "single points in HSE06, with the search for lower states, in our DFT code (156 atoms): 36 s on one H100."]}